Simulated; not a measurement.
{"formula": "Zn3MnO4", "space_group": "I-42m", "property": "magnetic ground state among collinear orders", "method": {"name": "r²SCAN+U (U = 1.7 eV on Mn)", "program": "dft", "known_error": "On oxides and halides with a U in our tests, it told rightly whether a magnet has a net moment or is an antiferromagnet in 158 of 184, missed measured ordered moments by 0.3 μB on average, and gave an order to 10 of 11 that really have none. Its competing phases and elements may have used any of our builds. Put on one zero, their energies agreed within 0.13 meV per atom in nine of ten, but about one magnetic run in fifty ended in another state."}, "notes": ["The moments are spins alone, and a site's is that within a sphere whose radius is about 0.4 of its atom's shortest bond.", "In our tests on oxides of divalent Mn or Ni, the gap in r²SCAN with a U was mostly too narrow, by up to 1.8 eV."], "caution": "Some of these results are doubtful; see the notes after them.", "values": {"magnetic_order": "antiferromagnetic", "kind_of_order_is_decided_in_this_method": true, "net_moment_μB_per_formula_unit": 0.0, "site_moments_μB": {"Mn": [4.04, -4.04], "O": [0.04, -0.04]}, "list_of_orders": [{"order": "the ground state's order (spins opposed in all of the Mn–Mn pairs at 4.61 Å and half at 5.63 Å)", "energy_meV_per_magnetic_atom": -1.2}, {"order": "spins opposed in half of the Mn–Mn pairs at 4.61 Å and half at 5.63 Å", "energy_meV_per_magnetic_atom": -0.2}, {"order": "parallel spins", "energy_meV_per_magnetic_atom": 0}, {"order": "spins opposed in none of the Mn–Mn pairs at 4.61 Å and all at 5.63 Å", "energy_meV_per_magnetic_atom": 2.7}]}, "structure": {"cell": {"a": 4.607, "c": 9.19}, "sites": [["Zn", "2a", 0, 0, 0], ["Zn", "4d", 0, 0.5, 0.25], ["Mn", "2b", 0, 0, 0.5], ["O", "8i", 0.2423, 0.2423, 0.1284]], "relaxed_in": "r²SCAN+U (U = 1.7 eV on Mn)", "starting_structure": "a calculated one from the Alexandria database"}, "ground_state": {"method": "r²SCAN+U", "program": "dft", "energy_above_hull_meV_per_atom": 22}, "notes_on_the_results": {"notes": ["By their coarse meshes of k-points, the list's energies can be several meV off.", "Another structure of this formula, one from Alexandria in space group Pmn2_1, lies 10 meV per atom below the crystal.", "Spins are opposed in all of the Mn–Mn pairs at 4.61 Å and in half at 5.63 Å. The spins form alternating (110) layers, 3.3 Å apart.", "This is the lowest state found from four collinear starts. The list's distances and energies, per Mn, are from rougher runs with fewer k-points, on the structure relaxed from parallel spins. With the full k-points, and relaxed only where that promised a gain, this state lies 1.2 meV per Mn below parallel spins. Relaxing this order promised next to no gain, so its structure is the one to which the parallel start relaxed."]}}